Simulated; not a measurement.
{"formula": "BaFe4B4", "space_group": "P4_2/n", "property": "relaxed structure and formation energy", "method": {"name": "r²SCAN", "program": "dft", "known_error": "On magnetic metals in our tests, it missed measured formation enthalpies by 0.08 eV per atom and volumes by 2% on average. Its competing phases and elements may have used any of our builds. Put on one zero, their energies agreed within 0.13 meV per atom in nine of ten, but about one magnetic run in fifty ended in another state."}, "notes": ["A learned potential took the relaxation's first steps, and DFT finished it. No distortion of lower symmetry was looked for, except any that an order of spins or orbitals brings, so the crystal may be unstable against one.", "The hull is built from a list of measured and predicted phases of these elements, in the same method. Most of those were relaxed by a learned potential and then loosely by DFT, which in a few left the potential's cell as it was.", "In our tests the cohesive energies of 22 transition metals missed by 0.4 eV per atom on average, and a compound carries its elements' errors in proportion.", "The states at the Fermi level are averaged over about 0.1 eV.", "The formation energy is relative to bcc Ba, ferromagnetic bcc Fe and α-rhombohedral B.", "Our list of phases has no other structure of this formula, so none was compared.", "r²SCAN puts the magnetic metals Cr, Fe and Co too low in energy beside many of their compounds, so one that has been made can seem unstable, most of all where that element is among its competing phases. In our tests, the formation energies of CoSb, Co₂P, Zr₂Co, HfCo₂, FeGe, FeSi and Cr₃Si lay about 0.1 to 0.2 eV per atom above measured ones, but those of Pt's alloys with Cr or Fe (CrPt₃, FePt, FePt₃ and Fe₃Pt) lay about as far below.", "r²SCAN can give a metal moments that are too large, or that the real one lacks, and can choose the wrong order."], "values": {"formation_energy_eV_per_atom": -0.034, "energy_above_hull_meV_per_atom": 259, "cohesive_energy_eV_per_atom": 5.08, "band_gap_eV": 0.0, "states_at_fermi_level_per_eV_per_atom": 0.24, "unenhanced_sommerfeld_coefficient_mJ_per_K2_per_mol_of_atoms": 0.57, "density_g_per_cm3": 6.37, "volume_Å3_per_atom": 11.71, "magnetic_order": "antiferromagnetic", "kind_of_order_is_decided_in_this_method": true, "net_moment_μB_per_formula_unit": 0.0, "dimensions_of_bonding": 3, "is_polar": false, "nearest_neighbours_Å": {"B–B": 1.78, "Fe–B": 2.03, "Ba–B": 2.87}, "neighbours": {"Ba": "12 B (4 at 2.87, 4 at 2.97 and 4 at 3.50 Å) and 12 Fe (4 at 3.03, 4 at 3.23 and 4 at 3.73 Å)", "Fe": "5 B at 2.03 to 2.43 Å, 6 Fe (1 at 2.56, 4 at 2.65 and 1 at 2.86 Å) and 3 Ba (1 at 3.03, 1 at 3.23 and 1 at 3.73 Å)", "B": "1 B at 1.78 Å, 5 Fe at 2.03 to 2.43 Å and 3 Ba (1 at 2.87, 1 at 2.97 and 1 at 3.50 Å)"}, "shortest_distances_of_other_pairs_Å": {"Ba–Ba": 3.86}, "lowest_mixture_of_other_formulas": [{"formula": "Fe2B", "space_group": "I4/mcm", "share_of_atoms": 0.667, "formation_energy_eV_per_atom": -0.243, "structure_is_from": "the Materials Project"}, {"formula": "BaB6", "space_group": "Pm-3m", "share_of_atoms": 0.259, "formation_energy_eV_per_atom": -0.503, "structure_is_from": "the Materials Project"}, {"formula": "Ba", "share_of_atoms": 0.074}], "energy_above_that_mixture_meV_per_atom": 259}, "structure": {"origin_choice": 2, "cell": {"a": 7.389, "c": 3.86}, "sites": [["Ba", "2a", 0.25, 0.25, 0.25], ["Fe", "8g", 0.121, 0.6342, 0.1326], ["B", "8g", 0.0544, 0.9193, 0.1349]], "relaxed_in": "r²SCAN", "before_relaxation": {"source": "a guess, made by putting other elements into a known structure and scaling its cell", "space_group": "P4_2/n", "origin_choice": 2, "cell": {"a": 7.087, "c": 3.928}, "sites": [["Ba", "2a", 0.25, 0.25, 0.25], ["Fe", "8g", 0.1196, 0.6306, 0.1322], ["B", "8g", 0.058, 0.9194, 0.1378]]}}, "notes_on_the_results": {"notes": ["It has no gap, as the valence and conduction bands overlap, by at least 0.26 eV."]}, "run_times": {"relaxation_and_ground_state": ["The learned potential PET-OMat, first guess at the structure, which DFT may not use (18 atoms): 12 s on 4 vCPUs (AMD EPYC).", "r²SCAN single point, 2 runs (18 atoms): 14 s (216 k-points, light settings) and 28 s (48 k-points, spin-polarised) on 4 vCPUs.", "r²SCAN single point, 35 runs (spin-polarised): from 8 s (36 atoms, 108 k-points, light settings) to 43 s (18 atoms, 216 k-points, light settings) on 16 vCPUs, summing to 11 min.", "r²SCAN relaxation, 3 runs (spin-polarised): from 21 s to 63 s (both of those: 18 atoms, 180 k-points, 8 steps) on 16 vCPUs (AMD EPYC), summing to 1.8 min.", "r²SCAN single point with band energies, 3 runs (36 atoms, 256 k-points, spin-polarised): from 30 s (bands at 16 k-points) to 55 s (bands at 89 k-points) on 16 vCPUs (AMD EPYC), summing to 2.0 min.", "Together these used 4.1 vCPU-hours."]}}